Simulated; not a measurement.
{"formula": "SrGdFe4C4", "space_group": "P4/mmm", "property": "Mössbauer parameters", "of": {"nucleus": "155Gd"}, "method": {"name": "r²SCAN", "program": "dft", "known_error": "In our tests its isomer shifts missed 17 measured ones by 0.02 mm/s on average, of a range of 0.7."}, "notes": ["The parameters are for atoms at rest. Velocities are for the γ ray of 86.5 keV. The coupling is eQVzz, for the ground level's tabulated quadrupole moment Q of +1270 mb (Stone, IAEA, INDC(NDS)-0833, 2021).", "The isomer shift is against a source in SmPd₃, from the density at the nucleus by a straight line that is fitted to the measured shifts of 17 sites. Thirteen of those sites are in closely related silicides, and none is in an oxide. In our tests on three metals, Vzz was 0.4 to 1.6 times the measured one.", "Spin–orbit coupling is left out, which can move the gradients at and beside Gd. In our tests it moved some heavy elements' by next to nothing, and Bi's in Bi₂Se₃ by over half.", "The gradients are those of the magnetic state, whose order, uneven filling of the orbitals or slight distortion can give a site a gradient or an asymmetry that the structure's symmetry forbids.", "The remaining notes are on the crystal's structure and ground state.", "r²SCAN puts the magnetic metals Cr, Fe and Co too low in energy beside many of their compounds, so one that has been made can seem unstable, most of all where that element is among its competing phases.", "r²SCAN can give a metal moments that are too large, or that the real one lacks, and can choose the wrong order."], "caution": "The crystal's structure or ground state is in some doubt; see the notes after the results.", "values": {"sites": {"Gd": {"isomer_shift_mm_per_s": 0.55, "quadrupole_coupling_mm_per_s": -6.99, "Vzz_1e21_V_per_m2": -15.9, "asymmetry": 0.02, "Vzz_axis": "along c (towards a neighbouring C)"}}}, "structure": {"cell": {"a": 3.469, "c": 10.08}, "sites": [["Sr", "1a", 0, 0, 0], ["Gd", "1d", 0.5, 0.5, 0.5], ["Fe", "4i", 0, 0.5, 0.2627], ["C", "2g", 0, 0, 0.3441], ["C", "2h", 0.5, 0.5, 0.1826]], "relaxed_in": "r²SCAN", "starting_structure": "a calculated one, made by putting other elements into a structure from the Materials Project or the Crystallography Open Database and relaxing it with the learned potential PET-OMat"}, "ground_state": {"method": "r²SCAN", "program": "dft", "energy_above_hull_meV_per_atom": 151, "magnetic_order": "ferrimagnetic", "kind_of_order_is_decided_in_this_method": false}, "notes_on_the_results": {"notes": ["No hyperfine field is given, since in our tests at Eu and Gd its contact part was 3 to 8 times the whole measured field.", "The remaining notes are on the crystal's structure and ground state.", "The magnetic order is undecided, since the lowest states are too close to rank with confidence."]}, "run_times": {"this_property": ["r²SCAN single point with electric field gradients, 2 runs (10 atoms, spin-polarised): 5.2 min (3,264 k-points) and 6.0 min (1,650 k-points) on 16 vCPUs (Intel Xeon)."]}}